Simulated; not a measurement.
{"formula": "Ca2PtGe2", "space_group": "C2/m", "property": "orbital make-up of the electronic states", "method": {"name": "r²SCAN, with Löwdin's projections of the states", "program": "our DFT code", "known_error": "In our tests on 61 crystals, our DFT code and VASP agreed within 0.05 eV on a centre and 1 point on a share nine times in ten, but another choice of orbitals often changes a share by 10 to 60% of itself, and typically moves a centre by 0.1 eV, or by 0.3 for an early metal's d and 0.7 for a metal's p."}, "notes": ["Our DFT code projects the states on free atoms' orbitals, made orthogonal by Löwdin's method, and our own script averages over energy, so counts and shares are approximate.", "A shell's centre is the mean energy of the middle 80% of its filled states, over all its element's atoms, and its marks are the means around their 10% and 90% points. Its count includes its share of the bonds, so a formally empty shell has one too.", "Energies are from the Fermi level, and states are counted down to −12 eV, or −17 for Ge 4s and Ge 4p. A shell may have gaps between its marks, so its centre is a mean and needn't be a level. Weight in a distant band can pull a mark far out, and the centre too.", "Densities of states are of both spins, and are converged to about 5%, except beside narrow peaks and in dips. Those at the Fermi level are averaged over about 0.1 eV, so beside a steep edge they take in its tail.", "The rest of the states lies in shells that aren't named, such as most elements' outer s, or in no orbital, as between the atoms. Most metals' empty p shells aren't projected on, so their neighbours' counts and shares take in part of that weight.", "The empty d shell of Ca is projected on for the shares, and not for the counts.", "The d shell of Ca is wide enough to take in part of the neighbours' states, so its weight at the Fermi level can be too high.", "These states are calculated without spin–orbit coupling, which would split Pt 5d."], "values": {"filled_shells": {"Pt 5d": {"electrons_per_atom": 9.1, "centre_eV": -3.46, "lower_mark_eV": -4.8, "upper_mark_eV": -1.8}, "Ge 4s": {"electrons_per_atom": 1.6, "centre_eV": -8.45, "lower_mark_eV": -10.1, "upper_mark_eV": -3.4}, "Ge 4p": {"electrons_per_atom": 3.4, "centre_eV": -2.5, "lower_mark_eV": -5.4, "upper_mark_eV": -0.5}}, "states_at_the_fermi_level_per_eV_per_atom": 0.32, "mean_states_per_eV_per_atom_in_ranges_from_the_fermi_level": {"−1.5 to 0 eV": 0.54, "−0.3 to 0 eV": 0.38, "0 to 0.3 eV": 0.34, "0 to 1.5 eV": 0.3}, "shares_at_the_fermi_level_percent": {"Ge 4p": 45, "Ca 3d": 28, "Pt 5d": 16, "Ge 4s": 2, "the rest": 9}, "states_at_the_fermi_level_per_eV_per_atom_of_its_element": {"Ca 3d": 0.22, "Pt 5d": 0.25, "Ge 4s": 0.019, "Ge 4p": 0.36}}, "structure": {"cell": {"a": 10.68, "b": 4.372, "c": 10.532, "beta": 118.15}, "sites": [["Ca", "4i", 0.0075, 0, 0.3272], ["Ca", "4i", 0.189, 0, 0.1112], ["Pt", "4i", 0.2725, 0, 0.6549], ["Ge", "4i", 0.3525, 0, 0.4447], ["Ge", "4i", 0.4848, 0, 0.1138]], "relaxed_in": "r²SCAN", "starting_structure": "a calculated one from the Open Quantum Materials Database"}, "ground_state": {"method": "r²SCAN", "program": "our DFT code", "energy_above_hull_meV_per_atom": 1, "magnetic_order": "none"}, "notes_on_the_results": {"notes": ["Within 1.5 eV of the Fermi level the density of states, per eV and atom and averaged over about 0.1 eV, is highest (0.68) at −1.10 eV. It stays above half of that from −2.12 to −0.08 eV, which reaches beyond those 1.5 eV. Within 1.5 eV of the Fermi level it is lowest (0.19) at +1.10 eV."]}, "run_times": {"this_property": ["Our DFT code, r²SCAN single point with density of states, 2 runs (10 atoms, 9×9×9 k-mesh, 17×17×17 k-mesh for the density of states): 93 s to 2.0 min each on 16 vCPUs (AMD EPYC).", "Of these, the runs added for the analysis of the shells (methods run: r²SCAN) used 31 vCPU-minutes.", "Of these, the runs added for the analysis of the Fermi level (methods run: r²SCAN) used 25 vCPU-minutes.", "A calculation may also rest on runs that weren't added for it."]}}